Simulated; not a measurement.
{"formula": "ZnInAlTe3Se", "space_group": "P1", "property": "surface energy and band edges", "of": {"face": "(0 0 1)", "terminations": ["2 Te, with ZnAl at 1.57 Å beneath it as cut", "In, with Te at 1.40 Å beneath it as cut"]}, "method": {"name": "r²SCAN+rVV10 on a slab", "program": "dft"}, "notes": ["The cut breaks 5.7 In–Te (2.78 to 2.79 Å) bonds per nm², for the two new faces together.", "The slab's two sides differ, so its energy and stress are their means, and any pair of numbers is in the order of the terminations.", "The slab is bare and stoichiometric. A learned potential (PET-OMat) chose its cut.", "The values leave out spin–orbit coupling.", "The remaining notes are on the crystal's structure and ground state.", "The gap in r²SCAN+rVV10 is typically 20 to 30% too narrow, by our tests.", "With spin–orbit coupling a gap in r²SCAN+rVV10 is usually too narrow, so it needn't be nearer the real one than the gap without."], "caution": "Some of these results are doubtful; see the notes after them.", "values": {"mean_surface_energy_J_per_m2": null, "ionisation_energy_eV": null, "electron_affinity_eV": null}, "structure": {"cell": {"a": 5.923, "b": 5.919, "c": 7.312, "alpha": 66.11, "beta": 66.42, "gamma": 89.5}, "sites": [["Zn", "1a", 0, 0, 0], ["In", "1a", 0.7546, 0.2362, 0.4863], ["Al", "1a", 0.5191, 0.4771, 0.0029], ["Te", "1a", 0.1608, 0.6351, 0.2533], ["Te", "1a", 0.3626, 0.401, 0.7401], ["Te", "1a", 0.9152, 0.8378, 0.7411], ["Se", "1a", 0.6182, 0.1055, 0.2369]], "relaxed_in": "r²SCAN+rVV10", "starting_structure": "a calculated one from the Open Quantum Materials Database", "slab": {"atoms": 28, "thickness_A": 24.1, "surface_cell": {"a": 5.92, "b": 5.92, "gamma": 89.5}}}, "ground_state": {"method": "r²SCAN+rVV10", "program": "dft", "energy_above_hull_meV_per_atom": 32, "magnetic_order": "none"}, "notes_on_the_results": {"notes": ["As cut, the slab has an electric field inside, from a polar cut or from charge that passes between its sides, and it wasn't relaxed. Another termination of this face needn't have one. Such a field tilts a slab's levels, and makes its energy depend on its thickness. So its figures are unreliable, and none is given as a value."], "on_the_method": {"known_error": "None applies, since it gives no value."}}, "run_times": {"this_property": ["The learned potential PET-OMat, first guess at the structure, which DFT may not use (7 atoms): 11 s on 4 vCPUs (AMD EPYC).", "The learned potential PET-OMat, screening and relaxations of candidate slabs, 5 runs (at most 128 atoms): from 48 s (1 face) to 2.8 min (13 faces) on 16 vCPUs, summing to 6.4 min.", "r²SCAN+rVV10 single point, 30 runs: from 8 s (14 atoms, 90 k-points) to 9.7 min (56 atoms, 50 k-points, cell with vacuum) on 16 vCPUs, summing to 58 min.", "r²SCAN+rVV10 single point, 6 runs: from 27 s to 66 s (both of those: 7 atoms, 60 k-points) on 4 vCPUs (Intel Xeon), summing to 4.3 min.", "r²SCAN+rVV10 relaxation in a fixed cell, 2 runs (cell with vacuum): 78 s (42 atoms, 6 k-points, 5 steps) and 2.8 min (56 atoms, 8 k-points, 6 steps) on 16 vCPUs (Intel Xeon).", "r²SCAN+rVV10 single point with band energies (56 atoms, 15 k-points, bands at 22 k-points, cell with vacuum): 1.7 min on 16 vCPUs (AMD EPYC).", "r²SCAN+rVV10 single point with band energies, 2 runs (7 atoms, bands at 1 k-point): 22 s (36 k-points) and 26 s (48 k-points) on 4 vCPUs (Intel Xeon).", "HSE06 single point with band energies (7 atoms, 48 k-points, bands at 3 k-points): 27 s on 16 vCPUs (AMD EPYC).", "HSE06 single point (42 atoms, 6 k-points, cell with vacuum): 2.9 min on 16 vCPUs (Intel Xeon).", "Together these used 20 vCPU-hours.", "These runs were for 10 cuts of its faces together."]}}